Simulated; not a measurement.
{"formula": "CsBiTeO6", "space_group": "P312", "property": "Bader charges", "method": {"name": "r²SCAN, with Bader's analysis of the density", "program": "our DFT code", "known_error": "In our tests on over 100 crystals, our DFT code's and VASP's mean charges of an element differed by 0.01 e in the median, and by about 0.3 e at most, in perchlorates, where our DFT code's match a calculation with all the electrons."}, "notes": ["A Bader charge is not an oxidation state: in a salt it's usually smaller, and in an alloy it also counts how the atoms share the space.", "Our own script averages the atoms' charges, and gives any maximum of the density on a bond between two like atoms of a non-metal or metalloid to those atoms.", "The values leave out spin–orbit coupling.", "The remaining notes are on the crystal's structure and ground state.", "The gap in r²SCAN is typically 20 to 30% too narrow, by our tests."], "structure": {"cell": {"a": 5.43, "c": 6.798}, "sites": [["Cs", "1a", 0, 0, 0], ["Bi", "1d", "1/3", "2/3", 0.5], ["Te", "1f", "2/3", "1/3", 0.5], ["O", "6l", 0.3975, 0.0234, 0.6667]], "relaxed_in": "r²SCAN", "starting_structure": "a calculated one from the Alexandria database"}, "values": {"mean_charges_e": {"Cs": 0.93, "Bi": 2.6, "Te": 3.35, "O": -1.15}, "mean_basin_volumes_Å3": {"Cs": 37.5, "Bi": 13.3, "Te": 8.9, "O": 16.9}}, "ground_state": {"method": "r²SCAN", "program": "our DFT code", "energy_above_hull_meV_per_atom": 27, "magnetic_order": "none"}, "notes_on_the_results": {"notes": ["The basins leave out 7% of the cell, where the density is under 0.001 electrons per bohr³.", "The remaining notes are on the crystal's structure and ground state.", "The crystal lies 27 meV per atom above another structure of this formula, one from our own calculations in space group Imma."]}, "run_times": {"this_property": ["Our DFT code, r²SCAN single point with Bader charges (9 atoms, 294 k-points): 19 s on 4 vCPUs (Intel Xeon)."]}}